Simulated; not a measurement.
{"formula": "Sc6S5", "space_group": "C2/m", "property": "surface energy and work function", "of": {"face": "(1 0 -1)", "termination": "Sc6S5, with Sc6S5 at 2.58 Å beneath it as cut"}, "method": {"name": "r²SCAN on a slab", "program": "dft", "known_error": "In our r²SCAN tests, work functions were 0.2 eV too low on average and up to 0.7 (37 faces of 16 crystals), and five elements' mean surface energies within 21% of measurement; compounds' are untested."}, "notes": ["The surface stress is rough: in our test on one face of a metal, it went from 0.8 to 1.9 N/m with the mesh and the thickness.", "The cut breaks 20.1 Sc–Sc (3.60 to 3.62 Å) and 12.6 Sc–S (2.52 to 2.59 Å) bonds per nm², for the two new faces together.", "The slab is bare and stoichiometric. A learned potential (PET-OMat) chose its cut and starting positions, from which r²SCAN relaxed it. A reconstruction may have been missed, and no other thickness was tried."], "values": {"surface_energy_J_per_m2": 0.7, "work_function_eV": 2.8, "tensile_surface_stress_averaged_over_directions_N_per_m": 1.9, "outer_atoms_move_out_from_slab_middle_A": {"Sc": {"least": -0.43, "greatest": -0.13}, "S": 0.19}}, "structure": {"cell": {"a": 6.312, "b": 10.92, "c": 6.319, "beta": 109.5}, "sites": [["Sc", "4i", 0.2441, 0, 0.7555], ["Sc", "8j", 0.2467, 0.1697, 0.2488], ["S", "2a", 0, 0, 0], ["S", "4g", 0, 0.3334, 0], ["S", "4h", 0, 0.1663, 0.5]], "relaxed_in": "r²SCAN", "starting_structure": "a calculated one from the Alexandria database", "slab": {"atoms": 44, "thickness_A": 10.3, "surface_cell": {"a": 7.29, "b": 10.92, "gamma": 90.0}}}, "ground_state": {"method": "r²SCAN", "program": "dft", "energy_above_hull_meV_per_atom": 4, "magnetic_order": "none"}, "run_times": {"this_property": ["The learned potential PET-OMat, first guess at the structure, which DFT may not use (11 atoms): 8 s on 4 vCPUs (AMD EPYC).", "The learned potential PET-OMat, screening and relaxations of candidate slabs, 3 runs (at most 112 atoms): from 25 s (1 face) to 2.3 min (17 faces) on 16 vCPUs (Intel Xeon), summing to 3.4 min.", "r²SCAN relaxation in a fixed cell, 4 runs (cell with vacuum): from 23 s (22 atoms, 36 k-points, 4 steps) to 71 s (44 atoms, 20 k-points, 4 steps) on 16 vCPUs (AMD EPYC), summing to 2.7 min.", "r²SCAN single point, 6 runs: from 17 s (11 atoms, 891 k-points) to 62 s (44 atoms, 42 k-points, cell with vacuum) on 16 vCPUs (AMD EPYC), summing to 3.7 min.", "r²SCAN single point (11 atoms, 1,040 k-points): 84 s on 4 vCPUs (Intel Xeon 6975P-C).", "Together these used 2.7 vCPU-hours.", "These runs were for 4 cuts of its faces together."]}}